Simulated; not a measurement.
{"formula": "C13H11Br2NO", "space_group": "P-1", "property": "electric field gradients and quadrupole couplings", "method": {"name": "r²SCAN+rVV10", "program": "dft", "known_error": "In our tests on 74 crystals, 83 quadrupole couplings of various elements lay typically 10% from the measured ones, and within 25% four times in five, though small ones can be far off."}, "notes": ["The gradients are for atoms at rest. Vzz is the tensor's principal value of largest size. A coupling is the size of eQVzz/h, for the isotope's tabulated quadrupole moment Q (Stone, IAEA, INDC(NDS)-0833, 2021). A site's number counts its element's sites in the structure's order.", "Our tests had no ²H, and no ¹⁴N in a molecule. Where water or a CH₃, NH₃ or NH₄ group turns, a measured coupling is an average, and can be far smaller."], "caution": "Some of these results are doubtful; see the notes after them.", "values": {"sites": {"C1": {"Vzz_1e21_V_per_m2": 3.59, "asymmetry": 0.34}, "C2": {"Vzz_1e21_V_per_m2": 2.69, "asymmetry": 0.49}, "C3": {"Vzz_1e21_V_per_m2": -3.55, "asymmetry": 0.47}, "C4": {"Vzz_1e21_V_per_m2": 2.64, "asymmetry": 0.17}, "C5": {"Vzz_1e21_V_per_m2": -3.68, "asymmetry": 0.03}, "C6": {"Vzz_1e21_V_per_m2": -3.59, "asymmetry": 0.27}, "C7": {"Vzz_1e21_V_per_m2": 3.33, "asymmetry": 0.17}, "C8": {"Vzz_1e21_V_per_m2": 3.09, "asymmetry": 0.12}, "C9": {"Vzz_1e21_V_per_m2": 2.42, "asymmetry": 0.39}, "C10": {"Vzz_1e21_V_per_m2": -3.2, "asymmetry": 0.06}, "C11": {"Vzz_1e21_V_per_m2": 3.48, "asymmetry": 0.16}, "C12": {"Vzz_1e21_V_per_m2": 2.77, "asymmetry": 0.23}, "C13": {"Vzz_1e21_V_per_m2": 3.06, "asymmetry": 0.53}, "H1": {"Vzz_1e21_V_per_m2": 2.69, "asymmetry": 0.09, "isotope": "2H", "quadrupole_coupling_size_MHz": 0.186, "highest_NQR_line_MHz": 0.143}, "H2": {"Vzz_1e21_V_per_m2": 2.69, "asymmetry": 0.13, "isotope": "2H", "quadrupole_coupling_size_MHz": 0.186, "highest_NQR_line_MHz": 0.145}, "H3": {"Vzz_1e21_V_per_m2": 2.91, "asymmetry": 0.06, "isotope": "2H", "quadrupole_coupling_size_MHz": 0.201, "highest_NQR_line_MHz": 0.154}, "H4": {"Vzz_1e21_V_per_m2": 2.74, "asymmetry": 0.14, "isotope": "2H", "quadrupole_coupling_size_MHz": 0.19, "highest_NQR_line_MHz": 0.149}, "H5": {"Vzz_1e21_V_per_m2": 2.79, "asymmetry": 0.04, "isotope": "2H", "quadrupole_coupling_size_MHz": 0.193, "highest_NQR_line_MHz": 0.147}, "H6": {"Vzz_1e21_V_per_m2": 3.72, "asymmetry": 0.13, "isotope": "2H", "quadrupole_coupling_size_MHz": 0.257, "highest_NQR_line_MHz": 0.201}, "H7": {"Vzz_1e21_V_per_m2": 2.76, "asymmetry": 0.09, "isotope": "2H", "quadrupole_coupling_size_MHz": 0.191, "highest_NQR_line_MHz": 0.147}, "H8": {"Vzz_1e21_V_per_m2": 2.84, "asymmetry": 0.04, "isotope": "2H", "quadrupole_coupling_size_MHz": 0.196, "highest_NQR_line_MHz": 0.149}, "H9": {"Vzz_1e21_V_per_m2": 2.75, "asymmetry": 0.07, "isotope": "2H", "quadrupole_coupling_size_MHz": 0.19, "highest_NQR_line_MHz": 0.146}, "H10": {"Vzz_1e21_V_per_m2": 3.69, "asymmetry": 0.13, "isotope": "2H", "quadrupole_coupling_size_MHz": 0.255, "highest_NQR_line_MHz": 0.2}, "H11": {"Vzz_1e21_V_per_m2": 2.66, "asymmetry": 0.08, "isotope": "2H", "quadrupole_coupling_size_MHz": 0.184, "highest_NQR_line_MHz": 0.142}, "O": {"Vzz_1e21_V_per_m2": -14.0, "asymmetry": 0.81, "isotope": "17O", "quadrupole_coupling_size_MHz": 8.66, "highest_NQR_line_MHz": 2.37}, "N": {"Vzz_1e21_V_per_m2": -2.14, "asymmetry": 0.35, "isotope": "14N", "quadrupole_coupling_size_MHz": 1.06, "highest_NQR_line_MHz": 0.883}, "Br1": {"Vzz_1e21_V_per_m2": 74.6, "asymmetry": 0.15, "Vzz_axis": "towards a neighbouring C", "isotope": "79Br", "quadrupole_coupling_size_MHz": 557, "highest_NQR_line_MHz": 280}, "Br2": {"Vzz_1e21_V_per_m2": -3.17, "asymmetry": 0.25, "Vzz_axis": "at 79° to the line to its nearest atom, an H", "isotope": "79Br", "quadrupole_coupling_size_MHz": 23.7, "highest_NQR_line_MHz": 11.9}}}, "structure": {"cell": {"a": 7.06, "b": 9.553, "c": 10.225, "alpha": 68.73, "beta": 85.63, "gamma": 68.76}, "sites": [["C", "2i", 0.0887, 0.1386, 0.1963], ["C", "2i", 0.1241, 0.017, 0.3239], ["C", "2i", 0.1316, 0.2234, 0.9454], ["C", "2i", 0.1585, 0.1015, 0.0747], ["C", "2i", 0.1668, 0.32, 0.7013], ["C", "2i", 0.2263, 0.8551, 0.3344], ["C", "2i", 0.2233, 0.2941, 0.5802], ["C", "2i", 0.2594, 0.9369, 0.0857], ["C", "2i", 0.292, 0.8126, 0.22], ["C", "2i", 0.2887, 0.0325, 0.8327], ["C", "2i", 0.3127, 0.1352, 0.5809], ["C", "2i", 0.3205, 0.9074, 0.9621], ["C", "2i", 0.3452, 0.0078, 0.7045], ["H", "2i", 0.0084, 0.2629, 0.1867], ["H", "2i", 0.0563, 0.3493, 0.9305], ["H", "2i", 0.0754, 0.0443, 0.4174], ["H", "2i", 0.0979, 0.4368, 0.7105], ["H", "2i", 0.2019, 0.3955, 0.4826], ["H", "2i", 0.2865, 0.4747, 0.961], ["H", "2i", 0.3664, 0.688, 0.2293], ["H", "2i", 0.3546, 0.1185, 0.4819], ["H", "2i", 0.3957, 0.7852, 0.9642], ["H", "2i", 0.4079, 0.5317, 0.8358], ["H", "2i", 0.4168, 0.8837, 0.7111], ["O", "2i", 0.2914, 0.4968, 0.86], ["N", "2i", 0.1956, 0.1916, 0.8276], ["Br", "2i", 0.2738, 0.6966, 0.5173], ["Br", "2i", 0.2964, 0.4174, 0.2017]], "relaxed_in": "r²SCAN+rVV10", "starting_structure": "a measured one from the Crystallography Open Database"}, "ground_state": {"method": "r²SCAN+rVV10", "program": "dft", "energy_above_hull_meV_per_atom": 209, "magnetic_order": "none"}, "notes_on_the_results": {"notes": ["By Löwdin's projections, Br1's p orbital along the axis of Vzz holds 1.18 electrons, and the two across it 1.93 each on average; Br2's p orbital along the axis of Vzz holds 1.92 electrons, and the two across it 1.88 each on average. These counts move charge from anions to cations, so they compare only between sites with like neighbours, and to about 0.03 electron. In our tests such counts followed large changes of a gradient, but not always those of about 10%.", "Where the asymmetry is near 1, Vzz's sign and axis say little.", "The remaining notes are on the crystal's structure and ground state.", "Its volume ends 6% smaller than in the measured structure from which it began. The calculation leaves out thermal and zero-point expansion.", "In our tests on crystals of molecules, so narrow a gap in r²SCAN+rVV10 was typically 25 to 40% narrower than HSE06's, which may itself be too narrow."]}, "run_times": {"this_property": ["r²SCAN+rVV10 single point with electric field gradients (56 atoms, 80 k-points): 24 s on 16 vCPUs (AMD EPYC).", "r²SCAN+rVV10 single point (56 atoms, 80 k-points): 43 s on 16 vCPUs (AMD EPYC).", "Together these used 18 vCPU-minutes."]}}